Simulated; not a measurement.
{"conductor": "Ru (hcp)", "boundary": "(31-43) twin boundary", "disorientation_deg": 56, "series": ["The resistance of grain boundaries in Ru (hcp): twins by 180° about the boundary's normal", "The resistance of the (31-43) twin boundary in hcp conductors"], "method": "Landauer transmission at zero bias between two semi-infinite perfect crystals, from plane-wave PAW DFT in our DFT code, in r²SCAN, PBEsol and LAK (the meta-GGA of Lebeda, Aschebrock and Kümmel), all on one structure. The junction's potential comes from a slab of 160 atoms, with about 15 Å or more of each crystal, k-points that span 38 Å or more, a Gaussian smearing of 0.1 eV and no search for lower electronic states. The program then solved that slab again with Fermi–Dirac occupations at 300 K, on k-points that it chose for an error of 1% in the resistance (106 inequivalent ones in r²SCAN, where the table of runs counts the first run's). Each crystal's potential comes from a bulk run of its own. The plane waves fade out smoothly around 450 eV in r²SCAN, 360 eV in PBEsol and 570 eV in LAK. The conductance per area, G, is averaged over the electrons' energies at 300 K, with the atoms at rest, and is summed over 416 inequivalent k-points in r²SCAN, which the program refined. With G₁ and G₂ the perfect crystals' ballistic conductances, the specific resistance is 1/G − (1/G₁ + 1/G₂)/2, a formula that takes the arriving electrons' directions to be randomised. 1 fΩ m² is 10⁻¹⁵ Ω m².", "structure_found_by": "The clean boundary is flat, ordered and at 0 K. 680 trials on interatomic potentials, ranked by the learned potential PET-MAD, proposed its forms. r²SCAN relaxed the best in a periodic bicrystal, whose boundaries are about 12 Å apart, and this is the lowest that ended soundly, or the simplest that ties with it. It was then set between two perfect crystals at r²SCAN's lattice, which were held at the offset of that bicrystal's grains, and r²SCAN relaxed the 18 Å between them again, in a slab with about 7 Å or more of each.", "tests": "On 15 ordered grain boundaries in 11 conductors, 25 Å of each crystal in the slab changed the resistance by at most 0.5%. Relaxing a region about 10 Å thicker around each of those boundaries changed its resistance by at most 2%. As a second code, SIESTA with TBtrans repeated 200 of our smaller ordered boundaries in PBEsol, on the same structures and by the same formula. Of those, 95 had a guest, and 183 were drawn at random. It gave no result on 2 more. Our DFT code's whole resistance differed from SIESTA's by a median 1.3%, and by at most 20%.", "lab_check": "This method missed its lab check. As a share of what measured polycrystals show for each boundary crossed, which is itself uncertain by up to twofold, the median resistance of clean coincidence boundaries was about 90% in Al, 20% in Cu and 20% in Ni. Against less certain measurements it was about 50% in Au and 80% in Mo. Aluminium's coherent twin resisted 9 times as much as in its one measurement, in each of two programs. Earlier studies by this method missed too, as real boundaries in bulk metals resisted more than the calculated ones.", "results": {"r²SCAN": {"specific_resistance_fOhm_m2": 0.598, "conductance_per_fOhm_m2": 0.8194, "perfect_crystal's_ballistic_conductance_per_fOhm_m2": 1.61, "percent_of_channels_reflected": 49.0, "program's_estimate_of_the_k_sum's_error_in_the_conductance_percent": 0.8}, "PBEsol": {"specific_resistance_fOhm_m2": 0.598, "conductance_per_fOhm_m2": 0.8176, "perfect_crystal's_ballistic_conductance_per_fOhm_m2": 1.6, "percent_of_channels_reflected": 48.9, "program's_estimate_of_the_k_sum's_error_in_the_conductance_percent": 0.8}, "LAK": {"specific_resistance_fOhm_m2": 0.604, "conductance_per_fOhm_m2": 0.8166, "perfect_crystal's_ballistic_conductance_per_fOhm_m2": 1.61, "percent_of_channels_reflected": 49.3, "program's_estimate_of_the_k_sum's_error_in_the_conductance_percent": 0.8}}, "range_across_methods_as_percent_of_their_mean": 1.0, "resistivity_that_one_such_boundary_across_a_line_every_10_nm_would_add_uOhm_cm": {"r²SCAN": 5.98, "PBEsol": 5.98, "LAK": 6.04}, "copper_calculated_likewise": {"boundary": "Σ5 (210)[001] symmetric tilt boundary", "specific_resistance_fOhm_m2": {"r²SCAN": 0.142, "PBEsol": 0.14, "LAK": 0.146}, "this_boundary's_over_that": {"r²SCAN": 4.2, "PBEsol": 4.3, "LAK": 4.1}}, "the_boundary": {"about": "In r²SCAN, for the clean boundary in the periodic bicrystal. A bond joins atoms within 3.24 Å. An atom is disturbed if its neighbours lie, as a root mean square, over a tenth of the shortest bond from their places in either grain.", "lattice_constants_A": [2.704, 2.704, 4.262], "energy_J_m2": 2.057, "excess_volume_A3_per_A2": 0.28, "repeat's_area_A2": 45.7, "the_boundary's_plane_is": "a mirror", "disturbed_atoms_per_nm2": 26.3, "net_bonds_missing_per_nm2": 13.1, "shortest_distances_A": {"bicrystal": {"Ru–Ru": 2.29}, "bulk": {"Ru–Ru": 2.64}}}, "its_electrons": {"method": "r²SCAN", "percent_reflected_at_0.15_eV_below_the_Fermi_level_at_it_and_0.15_eV_above": [48, 49, 50], "least_and_most_Bader_charge_e": {"between_the_crystals": {"Ru": [-0.03, 0.03]}, "in_the_lower_crystal": {"Ru": 0.0}}}, "structure": {"repeat_in_the_plane_A": [[5.0477, 0.0, 0.0], [1.4262, 9.0522, 0.0]], "lower_crystal": {"fills_the_heights_below_A": 3.094, "vectors_A": [[5.0477, 0.0, 0.0], [1.4262, 9.0522, 0.0], [-0.7243, 2.5374, 0.5907]], "atoms_A": [["Ru", 6.287, 10.795, 4.522], ["Ru", 5.212, 8.749, 5.801]]}, "atoms_between_A": [["Ru", 2.689, 5.723, 3.34], ["Ru", 4.487, 7.656, 3.435], ["Ru", 1.964, 8.261, 3.937], ["Ru", 2.34, 1.137, 4.029], ["Ru", 4.863, 1.74, 4.518], ["Ru", 1.616, 3.678, 4.622], ["Ru", 4.141, 4.288, 5.117], ["Ru", 5.936, 6.217, 5.211], ["Ru", 3.414, 6.819, 5.696], ["Ru", 5.213, 8.751, 5.814], ["Ru", 1.259, 0.305, 6.291], ["Ru", 3.07, 2.231, 6.379], ["Ru", 0.554, 2.846, 6.881], ["Ru", 2.33, 4.793, 6.987], ["Ru", 4.844, 5.394, 7.477], ["Ru", 1.624, 7.299, 7.56], ["Ru", 4.155, 7.904, 8.101], ["Ru", 4.513, 0.802, 8.187], ["Ru", 1.981, 1.41, 8.651], ["Ru", 3.794, 3.331, 8.681], ["Ru", 1.27, 3.915, 9.24], ["Ru", 3.04, 5.878, 9.425], ["Ru", 5.582, 6.488, 9.856], ["Ru", 2.357, 8.385, 9.89], ["Ru", 4.872, 8.964, 10.442], ["Ru", 5.192, 1.926, 10.559], ["Ru", 2.697, 2.555, 10.904], ["Ru", 4.512, 4.441, 10.951], ["Ru", 1.284, 7.609, 12.095], ["Ru", 3.806, 6.956, 12.095], ["Ru", 1.574, 0.446, 12.095], ["Ru", 1.983, 4.991, 12.095], ["Ru", 4.512, 4.441, 13.239], ["Ru", 2.697, 2.555, 13.286], ["Ru", 5.192, 1.926, 13.631], ["Ru", 4.872, 8.964, 13.748], ["Ru", 2.357, 8.385, 14.3], ["Ru", 5.582, 6.488, 14.334], ["Ru", 3.04, 5.878, 14.765], ["Ru", 1.27, 3.915, 14.95], ["Ru", 3.794, 3.331, 15.509], ["Ru", 1.981, 1.41, 15.539], ["Ru", 4.513, 0.802, 16.003], ["Ru", 4.155, 7.904, 16.089], ["Ru", 1.624, 7.299, 16.63], ["Ru", 4.844, 5.394, 16.713], ["Ru", 2.33, 4.793, 17.203], ["Ru", 0.554, 2.846, 17.309], ["Ru", 3.07, 2.231, 17.811], ["Ru", 1.259, 0.305, 17.899], ["Ru", 5.213, 8.751, 18.376], ["Ru", 3.414, 6.819, 18.494], ["Ru", 5.936, 6.217, 18.979], ["Ru", 4.141, 4.288, 19.073], ["Ru", 1.616, 3.678, 19.569], ["Ru", 4.863, 1.74, 19.672], ["Ru", 2.34, 1.137, 20.161], ["Ru", 1.964, 8.261, 20.253], ["Ru", 4.487, 7.656, 20.755], ["Ru", 2.689, 5.723, 20.85]], "upper_crystal": {"fills_the_heights_above_A": 21.096, "vectors_A": [[-5.0477, 0.0, 0.0], [-1.4262, -9.0522, 0.0], [0.7243, -2.5374, 0.5907]], "atoms_A": [["Ru", 0.187, -1.743, 16.617], ["Ru", 1.262, 0.303, 17.896]]}}, "run_times": ["r²SCAN relaxation between two leads, in our DFT code (108 atoms): 19 s on one H200.", "r²SCAN transmission in our DFT code (160 atoms): 375 s on one H200.", "PBEsol transmission in our DFT code (160 atoms): 289 s on one H200.", "LAK transmission in our DFT code (160 atoms): 492 s on one H200."]}